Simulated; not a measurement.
{"material": "amorphous SiO₂/largely crystalline HfO₂ with an oxide layer of Sc", "family": "dipole layers between amorphous silica and largely crystalline hafnia", "design": {"dopant": "Sc", "codopant": null, "share": 50}, "added_cations_1e14_per_cm2": {"Sc": 7.26}, "method": "Learned potentials made this structure. NEP89 quenched the two films, and PET-MAD relaxed them, and then, with every mass set to 25 u, melted the middle of the stack at 5000 K, held it at 3200 K for 4.5 ps, cooled it to 1400 K in 9 ps and then to 100 K, and relaxed it. r²SCAN at 500 eV (PAW, Γ point, dipole correction) then relaxed it for up to 12 steps, towards 0.12 eV/Å. Atoms tagged 0 stayed where the potentials put them, and those tagged 2 moved as one body. The undoped stacks' and crystalline oxides' values were calculated beforehand in the DFT code, with the same PAW files. A threshold shift is the vacuum step of a blank, which is the same stack with a layer of HfO₂, less this stack's.", "check_against_measurements": "This method missed its check: for six elements, differences between mean shifts were 0.32 V off, where 0.25 was allowed and predicting no change gives 0.44. That supports a large change's direction, and not its size. The other quantities are unchecked. Measured with Sc alone, in other stacks: −0.05 V for a whole film of its oxide, with fixed charge taken out (Adachi et al., ECS Transactions 11(4), 157, 2007).", "limits": "There is no silicon channel, gate metal or fixed charge, and the layer was put at the interface by hand. The potentials have no explicit long-range electrostatics. PET-MAD's energies favour large dipoles more than r²SCAN's do, so it probably exaggerates differences between layers. The slab's free faces can set its gap. The melt's height is fixed by an assumed volume for each oxide, which the added thickness mostly repeats.", "note": "This is one small glass. Its step scatters from glass to glass by 0.6 to 1.2 V, depending on the layer, so only the mean of many is a prediction. A state's shares are as the DFT code divides it among the atoms, and another division would give other shares.", "zero_of_the_shifts": "The blank only adds HfO₂ to HfO₂, which should shift nothing, yet its vacuum step lies 0.26 ± 0.05 V from that of the stack with no layer, for an unknown cause. So the zero of these shifts is unsure by about that much, and those from the blank were mostly more negative than the measured ones. This layer's mean shift is negative from the blank and positive from the stack with no layer, so the calculation doesn't show which way it moves a threshold.", "threshold_shift_of_all_cells_V": {"mean": -0.062, "standard_error": 0.065, "cells": 127, "mean_from_the_stack_with_no_layer": 0.209}, "r2SCAN": {"vacuum_step_hafnia_less_silica_eV": -2.171, "slab_gap_eV": 4.064, "highest_filled_state_shares": {"Si": 0.03, "O": 0.95, "Hf": 0.0, "Sc": 0.02}, "lowest_empty_state_shares": {"Si": 0.0, "O": 0.38, "Hf": 0.59, "Sc": 0.02}, "threshold_shift_V": 0.387, "largest_force_left_eV_per_angstrom": 0.109, "dopants": {"Sc": {"effective_coordination_number": 4.63, "oxygen_bond_angstrom": 2.047, "share_of_its_oxygens_on_Si": 0.41, "share_of_its_oxygens_on_Hf": 0.66}}, "Si_O_Si_bridges": 40, "oxygens_on_one_Si": 16, "O_O_bonds": 0}, "structure_from_the_learned_potentials": {"cell_angstrom": [10.5, 10.5, 29.0], "elements": "Si Si Si O O Si O Si O O O O O Si O Si O Si O O O Si O O Si O O O O O Si Si Si O Si Si O Si O O O O Si O Si O O O O O Si Si O O O Si Si O O O Si O O Si O O O O O O O O O O Hf O Hf Hf Hf O O Hf O O O O O O Hf Hf O Hf Hf O O Hf Hf O O Hf Hf Hf O O O Hf O Hf O Hf Hf O O O O O Hf O O Hf O O O O O O O O O O Hf O O O O O Hf O O Hf O O O Hf O O O O Sc O O Sc O Sc Sc O O O O O Sc Sc Sc Sc", "tags": "01111111100001010101110111110010001100111110011111000000000100001001011121112222112112211221212212122121211122121112112211112121121122212122222111111111111111111111", "positions_angstrom": [[6.223, 4.49, 6.673], [6.001, 4.318, 9.759], [8.397, 2.791, 10.791], [6.359, 1.148, 13.587], [10.041, 7.785, 13.185], [1.335, 5.425, 11.034], [0.927, 5.0, 9.517], [8.185, 9.647, 16.274], [1.61, 7.055, 10.814], [4.187, 0.811, 6.022], [7.568, 8.087, 6.124], [6.368, 3.982, 8.201], [7.666, 4.291, 5.925], [4.169, 5.256, 14.22], [9.73, 7.758, 7.605], [4.716, 1.038, 13.558], [4.166, 2.169, 8.216], [0.516, 9.43, 15.538], [9.373, 4.705, 7.859], [0.727, 0.094, 16.592], [3.95, 2.211, 12.711], [4.258, 9.595, 11.23], [4.89, 8.663, 6.477], [0.785, 9.918, 13.994], [10.174, 9.389, 12.913], [5.488, 5.841, 9.893], [7.617, 7.044, 10.789], [6.959, 10.02, 10.92], [3.679, 10.112, 8.316], [10.27, 10.38, 7.333], [7.431, 0.091, 9.503], [9.988, 9.17, 8.347], [6.169, 7.696, 6.933], [6.127, 0.39, 8.498], [6.211, 7.294, 10.058], [3.974, 3.651, 11.846], [9.416, 6.224, 5.576], [9.2, 7.764, 6.07], [9.797, 3.292, 10.2], [2.543, 4.372, 11.468], [4.665, 10.015, 12.783], [7.472, 3.03, 19.332], [1.368, 8.642, 10.517], [8.571, 9.499, 9.024], [10.389, 3.931, 8.872], [5.092, 8.264, 10.829], [8.025, 1.566, 9.805], [7.349, 4.036, 10.621], [2.698, 9.326, 11.078], [9.381, 4.027, 17.837], [9.216, 4.729, 6.229], [3.746, 9.859, 6.696], [6.428, 7.874, 8.556], [5.076, 3.48, 6.067], [2.205, 9.547, 6.155], [0.645, 10.102, 6.0], [0.906, 2.618, 6.33], [0.977, 9.071, 8.967], [0.717, 1.18, 5.528], [4.838, 3.415, 10.484], [3.995, 2.358, 6.596], [5.842, 6.102, 6.635], [2.51, 2.918, 6.204], [4.596, 0.791, 8.979], [4.457, 0.569, 10.544], [0.59, 2.769, 7.95], [10.373, 3.712, 5.653], [0.178, 9.396, 11.369], [10.183, 8.895, 5.304], [8.05, 6.441, 16.734], [1.338, 8.033, 15.758], [4.754, 4.698, 12.797], [9.641, 4.651, 21.873], [8.421, 9.242, 17.821], [8.353, 7.013, 18.665], [8.217, 0.728, 16.017], [0.892, 0.516, 22.166], [6.141, 8.424, 23.263], [2.637, 3.178, 23.266], [6.141, 9.898, 21.874], [8.586, 2.531, 12.35], [9.799, 3.684, 19.774], [6.141, 1.926, 21.681], [0.924, 10.365, 19.838], [4.322, 5.574, 20.071], [4.389, 1.881, 23.638], [0.891, 1.886, 23.639], [9.555, 1.329, 18.436], [6.095, 4.607, 19.52], [9.641, 3.18, 23.266], [2.642, 9.901, 21.88], [9.382, 10.024, 19.428], [6.138, 3.176, 23.265], [0.219, 5.457, 12.242], [0.891, 7.134, 23.639], [9.644, 8.429, 23.268], [4.288, 6.872, 18.324], [2.641, 1.928, 21.68], [4.464, 0.286, 20.16], [4.391, 0.514, 22.165], [4.389, 5.763, 22.159], [4.679, 10.01, 16.676], [6.144, 7.174, 21.676], [5.451, 5.08, 17.717], [7.887, 1.881, 23.637], [8.116, 2.336, 17.337], [4.25, 0.71, 15.074], [2.586, 4.022, 19.454], [7.892, 7.131, 23.632], [0.89, 5.768, 22.163], [6.239, 9.049, 19.845], [0.887, 4.328, 23.692], [8.022, 5.477, 19.974], [0.786, 5.116, 19.968], [8.319, 5.706, 14.213], [4.389, 4.322, 23.687], [1.223, 6.759, 17.362], [10.267, 7.442, 18.431], [9.647, 1.93, 21.682], [2.642, 8.427, 23.266], [2.41, 7.91, 18.507], [4.392, 8.259, 19.893], [6.774, 9.076, 15.682], [3.116, 0.025, 17.903], [7.889, 4.324, 23.688], [4.39, 8.113, 16.738], [9.643, 9.901, 21.879], [7.655, 0.386, 20.083], [5.936, 10.205, 18.202], [6.14, 4.648, 21.874], [2.846, 9.513, 19.626], [0.996, 2.677, 19.608], [4.392, 7.129, 23.632], [2.64, 7.178, 21.679], [9.652, 7.18, 21.68], [4.639, 3.152, 19.501], [7.89, 5.763, 22.161], [6.071, 2.182, 17.311], [2.638, 4.65, 21.877], [7.891, 0.513, 22.166], [4.393, 9.571, 23.69], [7.89, 9.573, 23.691], [0.893, 9.576, 23.696], [6.994, 7.053, 15.036], [5.305, 6.234, 14.822], [2.679, 2.806, 17.778], [8.841, 10.308, 13.165], [9.431, 8.924, 15.538], [9.134, 4.944, 15.899], [2.805, 6.075, 13.951], [8.401, 3.142, 15.506], [5.894, 1.56, 19.374], [7.27, 7.841, 13.25], [4.449, 3.417, 16.961], [0.957, 6.461, 14.04], [8.175, 8.448, 20.112], [0.492, 5.567, 15.792], [3.996, 4.004, 15.215], [2.731, 5.433, 17.933], [6.32, 7.313, 18.711], [8.656, 6.492, 12.362], [1.352, 1.303, 18.038], [6.912, 9.697, 12.764], [8.222, 1.719, 14.034]]}, "structure_after_r2SCAN": {"cell_angstrom": [10.5, 10.5, 29.0], "elements": "Si Si Si O O Si O Si O O O O O Si O Si O Si O O O Si O O Si O O O O O Si Si Si O Si Si O Si O O O O Si O Si O O O O O Si Si O O O Si Si O O O Si O O Si O O O O O O O O O O Hf O Hf Hf Hf O O Hf O O O O O O Hf Hf O Hf Hf O O Hf Hf O O Hf Hf Hf O O O Hf O Hf O Hf Hf O O O O O Hf O O Hf O O O O O O O O O O Hf O O O O O Hf O O Hf O O O Hf O O O O Sc O O Sc O Sc Sc O O O O O Sc Sc Sc Sc", "tags": "01111111100001010101110111110010001100111110011111000000000100001001011121112222112112211221212212122121211122121112112211112121121122212122222111111111111111111111", "positions_angstrom": [[6.223, 4.49, 6.673], [5.961, 4.319, 9.751], [8.365, 2.81, 10.808], [6.255, 1.164, 13.568], [9.908, 7.817, 13.133], [1.287, 5.44, 11.034], [0.912, 5.01, 9.515], [8.07, 9.643, 16.272], [1.556, 7.074, 10.844], [4.187, 0.811, 6.022], [7.568, 8.087, 6.124], [6.368, 3.982, 8.201], [7.666, 4.291, 5.925], [4.023, 5.251, 14.214], [9.73, 7.758, 7.605], [4.616, 1.026, 13.547], [4.166, 2.169, 8.216], [0.364, 9.441, 15.475], [9.373, 4.705, 7.859], [0.546, 0.099, 16.548], [3.855, 2.202, 12.702], [4.196, 9.594, 11.209], [4.89, 8.663, 6.477], [0.661, 9.948, 13.949], [10.06, 9.42, 12.856], [5.426, 5.836, 9.87], [7.53, 7.046, 10.793], [6.888, 9.928, 10.876], [3.679, 10.112, 8.316], [10.27, 10.38, 7.333], [7.415, 0.069, 9.509], [9.988, 9.17, 8.347], [6.169, 7.696, 6.933], [6.127, 0.39, 8.498], [6.135, 7.295, 10.04], [3.911, 3.646, 11.842], [9.416, 6.224, 5.576], [9.2, 7.764, 6.07], [9.761, 3.288, 10.185], [2.484, 4.377, 11.474], [4.598, 10.006, 12.769], [7.183, 2.984, 19.317], [1.32, 8.658, 10.524], [8.571, 9.499, 9.024], [10.389, 3.931, 8.872], [4.985, 8.242, 10.791], [7.981, 1.534, 9.902], [7.305, 4.042, 10.625], [2.632, 9.36, 11.106], [9.136, 4.001, 17.854], [9.216, 4.729, 6.229], [3.746, 9.859, 6.696], [6.428, 7.874, 8.556], [5.076, 3.48, 6.067], [2.205, 9.547, 6.155], [0.645, 10.102, 6.0], [0.906, 2.618, 6.33], [0.977, 9.071, 8.967], [0.717, 1.18, 5.528], [4.798, 3.422, 10.493], [3.995, 2.358, 6.596], [5.842, 6.102, 6.635], [2.51, 2.918, 6.204], [4.596, 0.791, 8.979], [4.43, 0.57, 10.541], [0.59, 2.769, 7.95], [10.373, 3.712, 5.653], [0.109, 9.424, 11.335], [10.183, 8.895, 5.304], [7.783, 6.415, 16.742], [1.186, 8.048, 15.682], [4.674, 4.681, 12.824], [9.386, 4.58, 21.913], [8.401, 9.219, 17.802], [8.136, 6.946, 18.681], [8.069, 0.73, 16.028], [0.638, 0.445, 22.206], [5.886, 8.353, 23.303], [2.382, 3.107, 23.306], [5.886, 9.827, 21.914], [8.55, 2.605, 12.384], [9.569, 3.613, 19.774], [5.886, 1.855, 21.721], [0.682, 10.324, 19.843], [4.058, 5.514, 20.106], [4.134, 1.81, 23.678], [0.636, 1.815, 23.678], [9.286, 1.369, 18.483], [5.847, 4.575, 19.551], [9.386, 3.109, 23.306], [2.388, 9.83, 21.92], [9.123, 10.087, 19.461], [5.883, 3.106, 23.305], [0.14, 5.459, 12.214], [0.636, 7.063, 23.679], [9.389, 8.358, 23.307], [4.065, 6.842, 18.346], [2.386, 1.857, 21.72], [4.245, 0.21, 20.198], [4.136, 0.443, 22.205], [4.134, 5.692, 22.199], [4.538, 9.994, 16.696], [5.889, 7.104, 21.716], [5.225, 5.016, 17.745], [7.632, 1.81, 23.677], [7.847, 2.336, 17.322], [4.142, 0.671, 15.056], [2.35, 3.983, 19.47], [7.637, 7.06, 23.672], [0.635, 5.697, 22.203], [5.988, 8.969, 19.912], [0.632, 4.257, 23.732], [7.787, 5.414, 20.007], [0.563, 5.014, 20.058], [8.183, 5.731, 14.224], [4.135, 4.252, 23.727], [1.092, 6.706, 17.23], [10.059, 7.027, 18.298], [9.392, 1.86, 21.722], [2.387, 8.356, 23.305], [2.165, 7.9, 18.484], [4.13, 8.201, 19.923], [6.637, 9.064, 15.741], [2.948, 0.016, 17.921], [7.634, 4.253, 23.728], [4.202, 8.107, 16.779], [9.388, 9.83, 21.919], [7.382, 0.354, 20.138], [5.768, 10.104, 18.253], [5.885, 4.577, 21.913], [2.607, 9.475, 19.616], [0.78, 2.617, 19.598], [4.138, 7.058, 23.672], [2.385, 7.107, 21.719], [9.397, 7.109, 21.72], [4.388, 3.1, 19.513], [7.635, 5.692, 22.201], [5.794, 2.064, 17.304], [2.383, 4.58, 21.917], [7.636, 0.442, 22.206], [4.138, 9.5, 23.73], [7.635, 9.502, 23.731], [0.638, 9.506, 23.736], [6.827, 7.055, 15.02], [5.132, 6.234, 14.859], [2.438, 2.794, 17.761], [8.734, 10.343, 13.111], [9.279, 8.936, 15.466], [8.946, 4.956, 15.923], [2.675, 6.081, 13.912], [8.141, 3.172, 15.515], [5.641, 1.5, 19.386], [7.127, 7.851, 13.244], [4.215, 3.384, 16.96], [0.817, 6.454, 13.964], [7.974, 8.422, 20.063], [0.324, 5.536, 15.697], [3.802, 4.008, 15.212], [2.523, 5.39, 17.936], [6.078, 7.218, 18.792], [8.525, 6.499, 12.362], [1.161, 1.283, 18.014], [6.82, 9.703, 12.734], [8.102, 1.752, 14.021]]}, "run_times": ["melt and quench of 2 cells with the learned potential PET-MAD, 64 runs (164 atoms): 3,988 to 5,623 s each on 4 vCPUs (AMD EPYC).", "r²SCAN relaxation, 127 runs (164 atoms): 100 to 1,087 s each on 16 vCPUs (AMD EPYC, Intel Xeon).", "HSE06 single point, 4 runs (164 atoms): 388 to 533 s each on 16 vCPUs (AMD EPYC)."]}